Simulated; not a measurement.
{"formula": "Ca2SiB2O7", "space_group": "P-42_1m", "property": "electronic permittivity and Born charges", "method": {"name": "HSE06 perturbation theory, with the ions held, on the structure from r²SCAN", "program": "dft", "known_error": "In our tests of HSE06 on 19 crystals without moments, the electronic permittivity was typically 2% from the measured one, and at worst 35% too low."}, "notes": ["The indices and the reflectance, at normal incidence, hold well below the gap and above the vibrations, and the polarisability is by Clausius and Mossotti's relation. A single permittivity is a mean over directions, and the single index and the reflectance follow from the mean electronic permittivity. The principal indices are listed lowest first, and the birefringence is their spread.", "Tensors have x along a and y in the plane of a and b, and a Born tensor is that of the atom at its site's listed position, with a row for each direction of the field. An element's sites are numbered in the structure's order.", "The structure's stability wasn't tested in HSE06.", "The remaining notes are on the crystal's structure and ground state.", "The gap in r²SCAN is typically 20 to 30% too narrow, by our tests."], "values": {"electronic_permittivity": 2.91, "refractive_index": 1.7, "principal_refractive_indices": [1.7, 1.707, 1.707], "birefringence": 0.007, "reflectance_below_the_gap": 0.068, "electronic_polarisability_Å3_per_formula_unit": 11.2, "electronic_permittivity_tensor": [[2.91, 0, 0], [0, 2.91, 0], [0, 0, 2.89]], "born_charges_e": [{"site": "Ca", "mean": 2.41, "tensor": [[2.29, 0.16, -0.01], [0.16, 2.29, -0.01], [-0.01, -0.01, 2.63]]}, {"site": "Si", "mean": 3.34, "tensor": [[3.7, -0.01, 0], [0.01, 3.7, 0], [0, 0, 2.61]]}, {"site": "B", "mean": 2.52, "tensor": [[2.53, -0.03, 0.02], [-0.03, 2.53, 0.02], [0.07, 0.07, 2.52]]}, {"site": "O1", "mean": -1.9, "tensor": [[-2.04, 0.7, 0], [0.7, -2.04, 0], [0, 0, -1.64]]}, {"site": "O2", "mean": -1.88, "tensor": [[-1.62, -0.05, -0.03], [-0.05, -1.62, -0.03], [-0.05, -0.05, -2.41]]}, {"site": "O3", "mean": -1.88, "tensor": [[-1.6, -0.33, 0.09], [-0.35, -2.44, -0.03], [0.1, 0.05, -1.61]]}]}, "structure": {"cell": {"a": 7.103, "c": 4.806}, "sites": [["Ca", "4e", 0.1604, 0.6604, 0.4895], ["Si", "2a", 0, 0, 0], ["B", "4e", 0.3671, 0.8671, 0.038], ["O", "2c", 0, 0.5, 0.8414], ["O", "4e", 0.3559, 0.8559, 0.7513], ["O", "8f", 0.0788, 0.1764, 0.8132]], "relaxed_in": "r²SCAN", "starting_structure": "a measured one from the Crystallography Open Database"}, "ground_state": {"method": "r²SCAN", "program": "dft", "energy_above_hull_meV_per_atom": 0, "magnetic_order": "none"}, "run_times": {"this_property": ["HSE06 single point (24 atoms, 12 k-points): 16 s on 16 vCPUs (AMD EPYC).", "HSE06 DFPT permittivity and Born charges with their ground state (24 atoms, 12 k-points): 80 s on 16 vCPUs (AMD EPYC).", "Together these used 26 vCPU-minutes."]}}